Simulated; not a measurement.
{"formula": "Tl2FePu3O12", "space_group": "C2/m", "property": "magnetic ground state among collinear orders", "method": {"name": "r²SCAN", "program": "dft", "known_error": "On compounds of Ce, Yb and the actinides in our tests, it told rightly whether a magnet has a net moment or is an antiferromagnet in 29 of 41, and gave moments to 30 of 43 that have no magnetic order."}, "notes": ["The moments are spins alone, and a site's is that within a sphere whose radius is about 0.4 of its atom's shortest bond.", "A label such as Pu1 counts that element's sites, in the structure's order.", "The values with spin–orbit coupling rest on a further run, with no atom moved and the spins started along c. All the others leave it out. A small change in an actinide's spin doesn't show that the coupling matters little.", "A partly filled 5f shell has several states in r²SCAN, and a calculation can end in one that is up to 0.1 eV per atom above the lowest, with another gap and another ranking of the magnetic orders. An order of the 5f electrons can distort a crystal far more here than it really does: in our tests it strained a cubic one by 3.5%.", "The moments on plutonium are the spins alone, without the orbital moment, which opposes the spin and is usually as large or larger. The real moments on plutonium, and their order, may be quite different, or they may vanish.", "r²SCAN puts the filled 5f levels of plutonium too high and the empty ones too low, so the real gap may be much wider than r²SCAN's, as it was by 1.5 to 2 eV in our tests of three dioxides.", "With spin–orbit coupling a gap in r²SCAN is usually too narrow, so it needn't be nearer the real one than the gap without."], "caution": "Some of these results are doubtful; see the notes after them.", "structure": {"cell": {"a": 12.443, "b": 7.798, "c": 7.461, "beta": 121.13}, "sites": [["Tl", "4i", 0.3174, 0, 0.4931], ["Fe", "2a", 0, 0, 0], ["Pu", "2c", 0, 0, 0.5], ["Pu", "4e", 0.25, 0.25, 0], ["O", "4i", 0.0561, 0, 0.2907], ["O", "4i", 0.3213, 0, 0.0802], ["O", "8j", 0.1272, 0.181, 0.6625], ["O", "8j", 0.1287, 0.1821, 0.0639]], "relaxed_in": "r²SCAN", "starting_structure": "a calculated one from the Alexandria database"}, "values": {"magnetic_order": "ferromagnetic", "kind_of_order_is_decided_in_this_method": true, "net_moment_μB_per_formula_unit": 10.0, "magnetisation_T": 0.38, "site_moments_μB": {"Fe": 3.69, "Pu1": 1.39, "Pu2": 1.97, "O4": -0.06, "O3": -0.08, "O2": -0.12}, "with_spin_orbit": {"sizes_of_spin_moments_μB": {"Fe": 3.69, "Pu": {"from": 1.27, "to": 1.81}}, "net_spin_moment_μB_per_formula_unit": 9.69}, "without_it_on_the_same_k_points": {"sizes_of_spin_moments_μB": {"Fe": 3.69, "Pu": {"from": 1.39, "to": 1.97}}, "net_spin_moment_μB_per_formula_unit": 10.0}}, "ground_state": {"method": "r²SCAN", "program": "dft", "energy_above_hull_meV_per_atom": 139}, "notes_on_the_results": {"notes": ["By their coarse meshes of k-points, the list's energies can be several meV off.", "The runs in the list of orders had another structure, spin state or filling of the orbitals than the ground state, so their energies don't measure the coupling of its spins.", "The crystal's relaxation began in space group R-3m with 18 atoms in the primitive cell, and didn't keep that symmetry.", "The pairs that O bridges at over 140° are Fe–O–Pu at 3.67 Å (142°) and 3.73 Å (144°).", "This is the lowest state found from 11 collinear starts. The list's distances and energies, per Fe or Pu atom, are from rougher runs with fewer k-points, on one structure from earlier in the search, far from the final one. With the two compared states relaxed and with the full k-points, the best other state lies 13.4 meV per Fe or Pu atom higher. The list leaves out further states, from +65 up. In the list, the states at 0, +51 and +100 are metals.", "Parallel spins gain 91 meV per Fe or Pu atom by a distortion that changes the crystal's symmetry, to which an opposed order led, and the comparison allows for that. Much of that gain may come from another filling of the f orbitals, and not from the atoms' moves."]}}